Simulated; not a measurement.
{"formula": "C17H12Cl2FeO", "space_group": "P-1", "property": "refractive index and optical absorption", "method": {"name": "r²SCAN+rVV10 by independent particles, moved to HSE06's gap, without excitons, local fields, phonons or spin–orbit coupling", "program": "dft"}, "notes": ["The onsets rest on HSE06's gap, which is too narrow in such crystals, and leave out excitons, which lower a real edge and so take back much of that error, or reverse it. In our two tests, that gap lay 0.3 and 0.4 eV above the measured edge of absorption."], "caution": "Some of these results are doubtful; see the notes after them.", "structure": {"cell": {"a": 6.148, "b": 9.883, "c": 11.734, "alpha": 77.21, "beta": 76.58, "gamma": 78.95}, "sites": [["Fe", "2i", 0.1651, 0.2712, 0.2287], ["H", "2i", 0.0144, 0.4362, 0.4065], ["H", "2i", 0.0058, 0.1311, 0.8112], ["H", "2i", 0.0529, 0.8862, 0.5601], ["H", "2i", 0.1642, 0.4893, 0.7921], ["H", "2i", 0.176, 0.4731, 0.0197], ["H", "2i", 0.2533, 0.8185, 0.751], ["H", "2i", 0.2961, 0.6809, 0.2029], ["H", "2i", 0.394, 0.0397, 0.3619], ["H", "2i", 0.4592, 0.3527, 0.3421], ["H", "2i", 0.4733, 0.0644, 0.1245], ["H", "2i", 0.4571, 0.2491, 0.9892], ["H", "2i", 0.4389, 0.6256, 0.8976], ["C", "2i", 0.0121, 0.4749, 0.2112], ["C", "2i", 0.0307, 0.1099, 0.3487], ["C", "2i", 0.0382, 0.1601, 0.025], ["C", "2i", 0.0756, 0.8528, 0.7512], ["C", "2i", 0.0953, 0.1316, 0.1436], ["C", "2i", 0.1059, 0.4351, 0.3163], ["C", "2i", 0.1587, 0.172, 0.808], ["C", "2i", 0.192, 0.4561, 0.1118], ["C", "2i", 0.2111, 0.1876, 0.9137], ["C", "2i", 0.267, 0.0707, 0.3072], ["C", "2i", 0.3005, 0.2097, 0.6999], ["C", "2i", 0.3094, 0.0852, 0.1809], ["C", "2i", 0.3429, 0.3909, 0.2819], ["C", "2i", 0.3964, 0.4037, 0.1553], ["C", "2i", 0.4109, 0.2376, 0.909], ["C", "2i", 0.4483, 0.7225, 0.1995], ["C", "2i", 0.495, 0.266, 0.6956], ["O", "2i", 0.1589, 0.8371, 0.9829], ["Cl", "2i", 0.2367, 0.188, 0.5701], ["Cl", "2i", 0.3348, 0.6791, 0.4393]], "relaxed_in": "r²SCAN+rVV10", "starting_structure": "a measured one from the Crystallography Open Database"}, "values": {"refractive_index_at_long_wavelengths": 1.85, "electronic_permittivity": 3.43, "refractive_index_at_589_nm": 1.9, "refractive_index_at_589_nm_by_polarisation": {"at 47° from b": 1.74, "at 45° from a": 1.96, "at 18° from c": 1.99}, "birefringence_at_long_wavelengths": 0.212, "birefringence_at_589_nm": 0.251, "abbe_number": 21, "onset_of_direct_absorption_at_1_per_μm_eV": 3.31, "onset_above_band_gap_eV": 0.02, "onset_of_direct_absorption_at_10_per_μm_eV": 3.41, "direct_absorption_at_589_nm_per_μm": 0, "efficiency_of_an_ideal_solar_cell_0.5_μm_thick_by_direct_absorption_percent": 1.6}, "ground_state": {"method": "r²SCAN+rVV10", "program": "dft", "energy_above_hull_meV_per_atom": 263, "magnetic_order": "none"}, "notes_on_the_results": {"notes": ["The shift to HSE06's gap, of 1.36 eV, is probably set by d or f levels. It would then be false for the other transitions, and this spectrum far from the real one.", "Every transition is moved up by 1.36 eV, which makes the least direct gap 3.31 eV, as in HSE06. That is also its band gap, to within 0.02 eV.", "The transition across r²SCAN+rVV10's least direct gap, at Γ, is weak: its Kane energy 2|p|²/m is 0.02 eV, as a mean over polarisations. That is summed over the 2 transitions within about 0.03 eV of the lowest. The first transition at that point whose mean Kane energy is 1 eV or more lies 2.79 eV higher. But absorption is strong just above that gap, so the transition across the least direct gap doesn't describe the edge.", "Some polarisation reaches 1 per μm at 3.31 eV, but from 3.98 to 4.51 eV none does, and only at 4.69 eV do they all. The first polarisation lies at 22° from c and the last at 32° from b, 77° apart. In between, the strongest absorption falls back to 0.00 per μm, at 4.10 eV.", "Up to 10 eV, the mean ε₂, smoothed by 0.1 eV, has peaks of 0.57 at 3.6 eV, 2.7 at 5.1 eV, 4.9 at 6.4 eV and 3.1 at 9.2 eV.", "A weaker band lies below the main absorption, and the onset at 1 per μm may be either's.", "If this gap lies between the filled and the empty d levels of Fe, HSE06 may overstate it, since in pyrite it sets such levels over 1 eV farther apart than GW does (Zhang and Jiang, 2021, Front. Chem. 9, 747972). The onsets would then be too high, and the index too low.", "The remaining notes are on the crystal's structure and ground state.", "In our tests on crystals of molecules, so narrow a gap in r²SCAN+rVV10 was typically 40 to 50% narrower than HSE06's."], "on_the_method": {"known_error": "In our test on pyrite, in which so large a shift was set by d levels, this method put the edge of absorption over 1 eV too high."}}, "run_times": {"this_property": ["HSE06 single point with band energies (66 atoms, 18 k-points, bands at 6 k-points): 1.7 min on 32 vCPUs (Intel Xeon).", "r²SCAN+rVV10 single point with independent-particle optics (66 atoms, 24 k-points, 12-point k-mesh for the optics, 287 bands, k·p interpolation between the k-points): 56 s on 16 vCPUs (Intel Xeon).", "r²SCAN+rVV10 single point with independent-particle optics (66 atoms, 24 k-points, 1 k-point for the optics, 96 empty bands): 58 s on 16 vCPUs (Intel Xeon).", "Together these used 86 vCPU-minutes."]}}